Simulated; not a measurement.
{"molecule": "Mo(CO)5(NMe3)", "what": "How pentacarbonyl(trimethylamine)molybdenum ionises, takes up an electron and breaks into ions, in the gas", "formula": "C8H9MoNO5", "ligands": {"CO": "carbonyl", "NMe3": "trimethylamine"}, "about": "Each species is calculated as one molecule in vacuum, in its lowest form found. Molecules are chosen to fill series, and some have never been made.", "series": ["The ions of Mo(CO)5L (L neutral), in the gas", "Ions by the loss of CO from Mo(CO)5L (L neutral), in the gas", "Ions by the loss of L from Mo(CO)5L (L neutral), in the gas"], "method": {"program": "PySCF 2.15.1, with density fitting. Our own code converges most of its orbitals, by direct minimisation, moves the atoms, and does some of its sums in a faster order.", "structures": "Relaxed in ωB97X-D3(BJ) and def2-TZVP (def2-SVP on C and H past 12 atoms), with core potentials beyond Kr, and with diffuse s and p functions for an anion. Differences of its forces gave the harmonic vibrations. Hirshfeld's charges and spins rest on spherical, spin-restricted Hartree–Fock atoms in their ground configurations, with fractional fillings.", "search": "A neutral's shapes, conformers and spins were searched with the learned potential OrbMol-v2, and then with DFT. Each ion was relaxed in its likely spins, first in def2-SVP, from the neutral's structure, from forms that the potential proposed and, with up to 8 atoms, from stretched and bent ones. It's the lowest form that any start reached, even if its bonds changed. Other isomers weren't searched for, and may lie lower. A second search for Mo(CO)5(NMe3)⁻ started with a neutral ligand pulled off.", "energies": "Differences of single points on those structures, with all electrons and scalar relativity (X2C), in x2c-TZVPPall with diffuse s, p and d functions (on H, x2c-TZVPall with a diffuse s). Each electronic state is the lowest found in ωB97X-D3(BJ), and the other methods start from it. Open shells are unrestricted, and so is a singlet where that was found to lower it. The main method is ωB97M-V, whose VV10 term is added after convergence, and B2GP-PLYP is a double hybrid. Each species has the spin that is lowest in ωB97M-V, unless all three other functionals put another lower. PBE0, and r²SCAN more so, tend to spread a hole or an extra electron too widely, which makes such ions too stable. An anion counts only if it holds its electron, in ωB97M-V and at its own structure, since the energy of one that doesn't depends on the basis.", "shared_terms": "Every method's value includes the same spin–orbit shift, from two-component X2C with Boettger's screening, in a split-valence basis, with 30% exact and 70% non-collinear Slater exchange, whose spin part is scaled where a transition metal's spin would otherwise change. In tests that scaling itself lowered a state by up to 0.14 eV (2% of an ionisation energy), and which states had it isn't recorded. The shift can also miss much of a degenerate level's lowering, which matters most in small radicals of heavy metals. Adiabatic values and thresholds are for 0 K, with the same unscaled zero-point energies. Vertical ones have none. An affinity is positive where the anion lies below the neutral.", "neutrals_whose_search_was_refined_in_PBE0-D3(BJ)_in_dft": ["Mo(CO)5(NMe3)", "Mo(CO)4(NMe3)", "CO", "Mo(CO)5", "NMe3"]}, "checks_against_measurements": ["On 24 measured vertical ionisation energies of transition metals' compounds (d⁰ and d¹⁰ halides and oxides, metallocenes and two carbonyls), ωB97M-V is off by a mean of 0.22 eV (2.3%), which passes the limit of 5% that was set beforehand, as do its trends. It had no case like this one, so this counts as unchecked.", "On 23 measured adiabatic ionisation energies of transition metals' compounds (small oxides, carbonyls, Cp compounds and three monofluorides), ωB97M-V is off by a mean of 0.22 eV (2.9%), which passes the limit of 5% that was set beforehand, as do its trends. It had no case like this one, so this counts as unchecked.", "On 36 measured adiabatic electron affinities of transition metals' compounds (mostly oxides and carbonyls, with only two halides), ωB97M-V is off by a mean of 0.20 eV (9.8%), which passes the limit of 12% that was set beforehand, as do its trends. It had no case like this one, so this counts as unchecked.", "On 14 measured vertical detachment energies (two thirds of them of metal halides' closed-shell anions), ωB97M-V is off by a mean of 0.13 eV (2.7%), but that is too few to judge. It gave no value for 1 more. Its mean signed error is -2.0%, and its largest is 0.22 eV. Its differences between related molecules are 17% off, and 5 of the 5 that are clearly not zero have the right sign. The other methods' mean errors are PBE0-D3(BJ) 11.1% on 14, r²SCAN-D4 15.0% on 14, B2GP-PLYP-D3(BJ) 5.4% on 14, CCSD(T) 1.2% on 14.", "On 16 measured thresholds of dissociative ionisation (of halomethanes, three hydrides and three carbonyls), ωB97M-V is off by a mean of 0.25 eV (2.1%), which passes the limit of 3% that was set beforehand, as do its trends. It had no case like this one, so this counts as unchecked.", "Vertical affinities and the other thresholds have no check of their own."], "check_of_the_search": "120 of these molecules, of up to 25 atoms, were drawn at random and calculated again from other starts, with twice the search. Of 63 main-group ones, 59 kept their ionisation energies and adiabatic affinity within 0.05 eV (about 0.5% of an ionisation energy), and in 1 a value changed by over 0.2 eV or only one search found the ion. Of 57 with a transition metal, 54 kept their ionisation energies and adiabatic affinity within 0.05 eV (about 0.5% of an ionisation energy), and in none a value changed by over 0.2 eV or only one search found the ion.", "check_in_a_second_code": "Psi4 1.11 repeated ωB97M-V's single points for 56 small molecules drawn at random, from its own first guess and with no search for the electronic state. Of 99 adiabatic ionisation energies and affinities, 88 agree within 0.02 eV (about 0.2% of an ionisation energy, or 1% of an affinity), and 9 differ by over 0.1 eV. In 8 of those Psi4's total energies are the higher, as they would be if it stopped in a higher state. The median difference is 0.3 meV. ", "doubts": ["Some of these results are doubtful; see the notes after them."], "ionisation": {"vertical_ionisation_energy": {"eV": {"ωB97M-V": 7.39, "PBE0-D3(BJ)": 7.67, "r²SCAN-D4": 7.79, "B2GP-PLYP-D3(BJ)": 7.79}, "agreement": "They agree on its sign, and span 0.40 eV (5% of ωB97M-V's).", "of_which_eV": {"spin–orbit": -0.01}}, "adiabatic_ionisation_energy": {"eV": {"ωB97M-V": 7.03, "PBE0-D3(BJ)": 7.44, "r²SCAN-D4": 7.61, "B2GP-PLYP-D3(BJ)": 7.58}, "agreement": "They agree on its sign, and span 0.58 eV (8% of ωB97M-V's).", "of_which_eV": {"zero-point": -0.02, "spin–orbit": 0.0}}, "the_ion's_relaxation_from_the_neutral's_structure_in_ωB97M-V_eV": -0.35, "the_orbital_that_is_emptied_in_ωB97M-V": {"percent_on": {"Mo 4d": 66, "O 2p": 18, "C 2p": 13}, "rms_radius_Å": 1.8, "without_that_electron_it_is_a": "doublet"}}, "attachment": {"vertical_electron_affinity": {"eV": {"ωB97M-V": 0.1, "PBE0-D3(BJ)": 0.39, "r²SCAN-D4": 0.49, "B2GP-PLYP-D3(BJ)": 0.13}, "agreement": "They agree on its sign, and span 0.39 eV (390% of ωB97M-V's).", "of_which_eV": {"spin–orbit": 0.0}}, "adiabatic_electron_affinity": {"the_ion_is": "loosely held pieces", "eV": {"ωB97M-V": 0.65, "PBE0-D3(BJ)": 0.89, "r²SCAN-D4": 1.0, "B2GP-PLYP-D3(BJ)": 0.61}, "agreement": "They agree on its sign, and span 0.39 eV (60% of ωB97M-V's).", "of_which_eV": {"zero-point": 0.12, "spin–orbit": 0.0}}, "anion's_vertical_detachment_energy": {"the_ion_is": "loosely held pieces", "eV": {"ωB97M-V": 2.01, "PBE0-D3(BJ)": 2.15, "r²SCAN-D4": 2.13, "B2GP-PLYP-D3(BJ)": 2.06}, "agreement": "They agree on its sign, and span 0.14 eV (7% of ωB97M-V's).", "of_which_eV": {"spin–orbit": 0.0}}, "the_ion's_relaxation_from_the_neutral's_structure_in_ωB97M-V_eV": -0.42, "the_extra_electron's_orbital_in_the_relaxed_anion_in_ωB97M-V": {"percent_on": {"C 2p": 45, "Mo 4d": 20, "O 2p": 18, "beyond the free atoms' filled and partly filled shells": 8}, "rms_radius_Å": 2.3, "without_that_electron_it_is_a": "singlet"}, "notes": ["Mo(CO)5(NMe3)⁻ has 1 stretched or broken Mo–N bond (4.54 Å). Without the long bond, its pieces are C5MoO5 (Hirshfeld charge -0.95) and C3H9N (Hirshfeld charge -0.06).", "A spectrum is unlikely to show the adiabatic value, since that form is so unlike the neutral, and a barrier may lie between them."]}, "breaking": {"a_threshold_is": "The least energy that an electron has to bring, for two parts at rest in their lowest forms. An ion can appear later than that, since no barrier or rate of breaking is calculated, and attachment happens only at the molecule's resonances, which aren't calculated either. A negative threshold means that the step gives out energy. To break a bond into neutrals or an ion pair, an electron usually has to excite the molecule first, which can take several eV more than the energy given. Only the breaks that are listed were calculated, and another, such as one within a ligand or the loss of H2 or HX, may need less.", "breaks": [{"parts": [{"species": "Mo(CO)4(NMe3)", "name": "tetracarbonyl(trimethylamine)molybdenum", "spins": {"Mo(CO)4(NMe3)": "singlet", "Mo(CO)4(NMe3)⁺": "doublet", "Mo(CO)4(NMe3)⁻": "doublet"}, "in_ωB97M-V_eV": {"adiabatic ionisation energy, to Mo(CO)4(NMe3)⁺ (rearranged)": 6.83, "adiabatic electron affinity": 0.97}, "notes": ["Mo(CO)4(NMe3)⁺ has 1 new Mo–H contact at a bonding distance (2.12 Å).", "In the search's def2-SVP, the lowest form with the neutral's bonds is a doublet 0.1 eV higher, which may not be a minimum."]}, {"species": "CO", "name": "carbon monoxide", "spins": {"CO": "singlet", "CO⁺": "doublet"}, "in_ωB97M-V_eV": {"adiabatic ionisation energy": 14.21}, "notes": ["No form of CO⁻ was found that holds its electron and lies less than 1 eV above CO, in ωB97X-D3(BJ) and without zero-point energy."]}], "thresholds": [{"bond dissociation energy at 0 K": "Mo(CO)5(NMe3) → Mo(CO)4(NMe3) + CO", "eV": {"ωB97M-V": 1.41, "PBE0-D3(BJ)": 1.57, "r²SCAN-D4": 1.61, "B2GP-PLYP-D3(BJ)": 1.56}, "agreement": "They agree on its sign, and span 0.20 eV (14% of ωB97M-V's).", "of_which_eV": {"zero-point": -0.11, "spin–orbit": 0.0}}, {"dissociative ionisation": "e⁻ + Mo(CO)5(NMe3) → Mo(CO)4(NMe3)⁺ (rearranged) + CO + 2 e⁻", "eV": {"ωB97M-V": 8.24, "PBE0-D3(BJ)": 8.74, "r²SCAN-D4": 8.92, "B2GP-PLYP-D3(BJ)": 8.9}, "agreement": "They agree on its sign, and span 0.68 eV (8% of ωB97M-V's).", "of_which_eV": {"zero-point": -0.12, "spin–orbit": 0.0}, "dissociation_energy_of_Mo(CO)5(NMe3)⁺_into_these_in_ωB97M-V_eV": 1.21}, {"dissociative ionisation": "e⁻ + Mo(CO)5(NMe3) → Mo(CO)4(NMe3) + CO⁺ + 2 e⁻", "eV": {"ωB97M-V": 15.63, "PBE0-D3(BJ)": 15.55, "r²SCAN-D4": 15.44, "B2GP-PLYP-D3(BJ)": 15.58}, "agreement": "They agree on its sign, and span 0.19 eV (1% of ωB97M-V's).", "of_which_eV": {"zero-point": -0.1, "spin–orbit": 0.0}, "dissociation_energy_of_Mo(CO)5(NMe3)⁺_into_these_in_ωB97M-V_eV": 8.6}, {"dissociative attachment": "e⁻ + Mo(CO)5(NMe3) → Mo(CO)4(NMe3)⁻ + CO", "eV": {"ωB97M-V": 0.44, "PBE0-D3(BJ)": 0.43, "r²SCAN-D4": 0.33, "B2GP-PLYP-D3(BJ)": 0.47}, "agreement": "They agree on its sign, and span 0.14 eV (32% of ωB97M-V's).", "of_which_eV": {"zero-point": -0.15, "spin–orbit": 0.0}, "dissociation_energy_of_Mo(CO)5(NMe3)⁻_into_these_in_ωB97M-V_eV": 1.09}, {"ion pair": "e⁻ + Mo(CO)5(NMe3) → Mo(CO)4(NMe3)⁻ + CO⁺ + e⁻", "eV": {"ωB97M-V": 14.66, "PBE0-D3(BJ)": 14.41, "r²SCAN-D4": 14.16, "B2GP-PLYP-D3(BJ)": 14.5}, "agreement": "They agree on its sign, and span 0.50 eV (3% of ωB97M-V's).", "of_which_eV": {"zero-point": -0.15, "spin–orbit": 0.0}}]}, {"parts": [{"species": "Mo(CO)5", "name": "pentacarbonylmolybdenum", "spins": {"Mo(CO)5": "singlet", "Mo(CO)5⁺": "doublet", "Mo(CO)5⁻": "doublet"}, "in_ωB97M-V_eV": {"adiabatic ionisation energy": 7.85, "adiabatic electron affinity": 1.77}}, {"species": "NMe3", "name": "trimethylamine", "spins": {"NMe3": "singlet", "NMe3⁺": "doublet"}, "in_ωB97M-V_eV": {"adiabatic ionisation energy": 7.72}, "notes": ["No form of NMe3⁻ was found that holds its electron and lies less than 1 eV above NMe3, in ωB97X-D3(BJ) and without zero-point energy."]}], "thresholds": [{"bond dissociation energy at 0 K": "Mo(CO)5(NMe3) → Mo(CO)5 + NMe3", "eV": {"ωB97M-V": 1.29, "PBE0-D3(BJ)": 1.3, "r²SCAN-D4": 1.32, "B2GP-PLYP-D3(BJ)": 1.52}, "agreement": "They agree on its sign, and span 0.23 eV (18% of ωB97M-V's).", "of_which_eV": {"zero-point": -0.1, "spin–orbit": 0.0}}, {"dissociative ionisation": "e⁻ + Mo(CO)5(NMe3) → Mo(CO)5⁺ + NMe3 + 2 e⁻", "eV": {"ωB97M-V": 9.15, "PBE0-D3(BJ)": 9.6, "r²SCAN-D4": 9.81, "B2GP-PLYP-D3(BJ)": 9.93}, "agreement": "They agree on its sign, and span 0.78 eV (9% of ωB97M-V's).", "of_which_eV": {"zero-point": -0.13, "spin–orbit": 0.0}, "dissociation_energy_of_Mo(CO)5(NMe3)⁺_into_these_in_ωB97M-V_eV": 2.12}, {"dissociative ionisation": "e⁻ + Mo(CO)5(NMe3) → Mo(CO)5 + NMe3⁺ + 2 e⁻", "eV": {"ωB97M-V": 9.02, "PBE0-D3(BJ)": 8.86, "r²SCAN-D4": 8.79, "B2GP-PLYP-D3(BJ)": 9.22}, "agreement": "They agree on its sign, and span 0.43 eV (5% of ωB97M-V's).", "of_which_eV": {"zero-point": -0.15, "spin–orbit": 0.0}, "dissociation_energy_of_Mo(CO)5(NMe3)⁺_into_these_in_ωB97M-V_eV": 1.99}, {"dissociative attachment": "e⁻ + Mo(CO)5(NMe3) → Mo(CO)5⁻ + NMe3", "eV": {"ωB97M-V": -0.48, "PBE0-D3(BJ)": -0.7, "r²SCAN-D4": -0.82, "B2GP-PLYP-D3(BJ)": -0.44}, "agreement": "They agree on its sign, and span 0.38 eV (79% of ωB97M-V's).", "of_which_eV": {"zero-point": -0.14, "spin–orbit": 0.0}, "dissociation_energy_of_Mo(CO)5(NMe3)⁻_into_these_in_ωB97M-V_eV": 0.17}, {"ion pair": "e⁻ + Mo(CO)5(NMe3) → Mo(CO)5⁻ + NMe3⁺ + e⁻", "eV": {"ωB97M-V": 7.25, "PBE0-D3(BJ)": 6.86, "r²SCAN-D4": 6.65, "B2GP-PLYP-D3(BJ)": 7.27}, "agreement": "They agree on its sign, and span 0.62 eV (9% of ωB97M-V's).", "of_which_eV": {"zero-point": -0.18, "spin–orbit": 0.0}}]}], "notes": ["In ωB97M-V the lowest dissociative ionisation here is e⁻ + Mo(CO)5(NMe3) → Mo(CO)4(NMe3)⁺ (rearranged) + CO + 2 e⁻, at 8.24 eV. Another is lower in r²SCAN-D4.", "Of the thresholds given, the lowest whose ion keeps its own bonds is e⁻ + Mo(CO)5(NMe3) → Mo(CO)5 + NMe3⁺ + 2 e⁻, at 9.02 eV.", "In ωB97M-V the lowest dissociative attachment here is e⁻ + Mo(CO)5(NMe3) → Mo(CO)5⁻ + NMe3, at -0.48 eV. It's the lowest in the other methods too."]}, "structures": [{"species": "Mo(CO)5(NMe3)", "spin": "singlet", "in_ωB97X-D3(BJ)": {"parts": [{"part": "Mo", "count": 1, "Hirshfeld_charge_e": 0.2}, {"part": "CO", "count": 1, "distances_Å": {"Mo–C": 1.973}, "Hirshfeld_charge_e": -0.14}, {"part": "CO", "count": 4, "distances_Å": {"Mo–C": 2.048}, "Hirshfeld_charge_e": -0.07}, {"part": "NMe3", "count": 1, "distances_Å": {"Mo–N": 2.383}, "Hirshfeld_charge_e": 0.2}], "angles_degrees": {"C–Mo–C": [88, 89, 90, 91, 175], "C–Mo–N": [91, 93, 94, 178]}, "zero_point_energy_eV": 4.527, "atoms_Å": "Mo 0.000 0.000 0.000; C -1.240 -1.008 -1.157; O -1.961 -1.601 -1.832; C -0.173 1.559 -1.318; O -0.318 2.388 -2.093; C -1.644 0.694 1.007; O -2.605 1.046 1.520; C 0.058 -1.634 1.233; O 0.043 -2.577 1.882; C 1.536 -0.759 -1.122; O 2.345 -1.212 -1.793; C 2.060 2.356 0.725; N 1.532 1.161 1.408; C 0.868 1.583 2.655; C 2.666 0.287 1.759; H 2.542 2.060 -0.215; H 2.799 2.880 1.361; H 1.237 3.045 0.497; H 0.449 0.706 3.165; H 0.052 2.279 2.423; H 1.585 2.086 3.332; H 2.302 -0.607 2.281; H 3.381 0.818 2.416; H 3.191 -0.028 0.848"}}, {"species": "Mo(CO)5(NMe3)⁺", "spin": "doublet", "⟨S²⟩_in_ωB97M-V": 0.75, "spins_relaxed": ["doublet", "quartet"], "starts_relaxed": {"by the learned potential": 27, "by DFT": 3}, "in_ωB97X-D3(BJ)": {"parts": [{"part": "Mo", "count": 1, "Hirshfeld_charge_e": 0.33, "Hirshfeld_spin": 0.69}, {"part": "CO", "count": 1, "distances_Å": {"Mo–C": 2.071}, "Hirshfeld_charge_e": 0.06, "Hirshfeld_spin": 0.11}, {"part": "CO", "count": 4, "distances_Å": {"Mo–C": 2.1}, "Hirshfeld_charge_e": 0.07, "Hirshfeld_spin": 0.05}, {"part": "NMe3", "count": 1, "distances_Å": {"Mo–N": 2.306}, "Hirshfeld_charge_e": 0.33, "Hirshfeld_spin": 0.03}], "angles_degrees": {"C–Mo–C": [84, 87, 89, 95, 97, 176], "C–Mo–N": [91, 93, 177]}, "zero_point_energy_eV": 4.51, "atoms_Å": "Mo 0.000 0.000 0.000; C -1.267 -1.100 -1.215; O -1.954 -1.709 -1.879; C -0.102 1.569 -1.391; O -0.176 2.375 -2.182; C -1.670 0.629 1.104; O -2.599 0.920 1.680; C -0.018 -1.628 1.316; O -0.085 -2.516 2.015; C 1.573 -0.677 -1.205; O 2.384 -1.040 -1.906; C 2.038 2.326 0.690; N 1.480 1.126 1.364; C 0.834 1.566 2.626; C 2.614 0.234 1.719; H 2.536 2.032 -0.243; H 2.774 2.825 1.343; H 1.232 3.036 0.467; H 0.417 0.699 3.155; H 0.031 2.280 2.405; H 1.570 2.061 3.282; H 2.248 -0.653 2.252; H 3.322 0.767 2.375; H 3.149 -0.080 0.815"}}, {"species": "Mo(CO)5(NMe3)⁻", "spin": "doublet", "⟨S²⟩_in_ωB97M-V": 0.77, "spins_relaxed": ["doublet", "quartet"], "starts_relaxed": {"by the learned potential": 24, "by DFT": 8}, "in_ωB97X-D3(BJ)": {"parts": [{"part": "Mo", "count": 1, "Hirshfeld_charge_e": 0.14, "Hirshfeld_spin": 0.28}, {"part": "CO", "count": 1, "distances_Å": {"Mo–C": 1.938}, "Hirshfeld_charge_e": -0.25, "Hirshfeld_spin": -0.04}, {"part": "CO", "count": 4, "distances_Å": {"Mo–C": 2.028}, "Hirshfeld_charge_e": -0.21, "Hirshfeld_spin": 0.16}, {"part": "NMe3", "count": 1, "distances_Å": {"Mo–N": 4.539}, "Hirshfeld_charge_e": -0.06, "Hirshfeld_spin": 0.1}], "angles_degrees": {"C–Mo–C": [89, 90, 94, 95, 170, 171], "C–Mo–N": [74, 81, 90, 97, 168]}, "zero_point_energy_eV": 4.404, "atoms_Å": "Mo 0.000 0.000 0.000; C -1.217 -0.828 -1.260; O -1.950 -1.325 -2.017; C 0.349 1.624 -1.164; O 0.554 2.554 -1.825; C -1.452 1.028 0.979; O -2.285 1.614 1.532; C -0.151 -1.488 1.376; O -0.244 -2.339 2.156; C 1.663 -0.884 -0.758; O 2.614 -1.384 -1.193; C 1.942 3.233 2.116; N 3.156 2.429 2.177; C 3.707 2.226 0.843; C 2.890 1.150 2.822; H 1.567 3.419 3.136; H 1.135 2.740 1.534; H 2.164 4.207 1.649; H 4.646 1.653 0.912; H 3.931 3.200 0.381; H 3.013 1.674 0.177; H 3.822 0.567 2.892; H 2.140 0.543 2.268; H 2.511 1.319 3.843"}}], "notes_on_the_results": {"doubts": ["ωB97M-V lies 0.50 eV outside the other functionals' range for e⁻ + Mo(CO)5(NMe3) → Mo(CO)4(NMe3)⁺ (rearranged) + CO + 2 e⁻ (and over 0.3 eV for the adiabatic ionisation energy and 1 more threshold), so the main value is unsure. In smaller compounds of transition metals where it did so, CCSD(T) usually lay towards the others."]}, "run_times": ["ωB97X-D3(BJ) relaxations of a neutral species, with its vibrations, and its single points in four functionals and with spin–orbit coupling, and its ions at that structure, its Hartree–Fock orbitals and its dipole in small fields, in PySCF, 2 runs (22 to 24 atoms): 2,325 to 3,573 s each on 16 vCPUs (AMD EPYC).", "search over the ions' shapes, conformers and spins, with the learned potential OrbMol-v2, 4 runs (11 to 24 atoms): 41 to 202 s each on 4 vCPUs (AMD EPYC).", "ωB97X-D3(BJ) relaxations of a cation, with its vibrations, and its single points in four functionals and with spin–orbit coupling, in PySCF, 2 runs (22 to 24 atoms): 3,506 to 3,745 s each on 16 vCPUs (AMD EPYC).", "ωB97X-D3(BJ) relaxations of an anion, with its vibrations, and its single points in four functionals and with spin–orbit coupling, in PySCF, 2 runs (22 to 24 atoms): 3,866 to 4,822 s each on 16 vCPUs (AMD EPYC, Intel Xeon).", "ωB97X-D3(BJ) relaxations of an anion, with its vibrations, and its single points in four functionals and with spin–orbit coupling, in PySCF (24 atoms): 3,734 s on 32 vCPUs (Intel Xeon).", "ωB97X-D3(BJ) relaxations of a neutral species, with its vibrations, and its single points in four functionals and with spin–orbit coupling, and its ions at that structure, its Hartree–Fock orbitals and its dipole in small fields, in PySCF, 2 runs (2 to 13 atoms): 21 to 304 s each on 4 vCPUs (AMD EPYC).", "ωB97X-D3(BJ) relaxations of a cation, with its vibrations, and its single points in four functionals and with spin–orbit coupling, in PySCF, 2 runs (2 to 13 atoms): 26 to 242 s each on 4 vCPUs (AMD EPYC).", "ωB97X-D3(BJ) relaxations of an anion, in PySCF, 2 runs (2 to 13 atoms): 14 to 129 s each on 4 vCPUs (AMD EPYC).", "ωB97X-D3(BJ) relaxations of a neutral species, with its vibrations, and its single points in four functionals and with spin–orbit coupling, and its ions at that structure, its Hartree–Fock orbitals and its dipole in small fields, in PySCF (11 atoms): 2,296 s on 8 vCPUs (Intel Xeon).", "ωB97X-D3(BJ) relaxations of a cation, with its vibrations, and its single points in four functionals and with spin–orbit coupling, in PySCF (11 atoms): 4,639 s on 8 vCPUs (AMD EPYC).", "ωB97X-D3(BJ) relaxations of an anion, with its vibrations, and its single points in four functionals and with spin–orbit coupling, in PySCF (11 atoms): 5,118 s on 8 vCPUs (Intel Xeon)."]}